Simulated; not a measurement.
{"formula": "Cs2AgVCl6", "space_group": "C2/m", "property": "magnetic ordering temperature, exchange couplings and magnons", "method": {"name": "r²SCAN+U+rVV10 (U = 1 eV on V) fit to collinear orders' energies, with a classical Monte Carlo", "program": "The DFT code and UppASD 6.0.2", "known_error": "On oxides and fluorides with a U it was mostly too low, and came within a quarter of the measured ordering temperature for 7 of 9 in our first test but only 1 of 11 in a second, where it gave 0.1 to 2 times the measured one, and it was far too high for a ferromagnetic iodide."}, "notes": ["These values belong to the calculated collinear order, which may well not be the real one, and another order would have others.", "The couplings are from the energies of collinear orders, with the relaxed crystal held. 10 runs were made, in cells of up to 40 atoms. The k-meshes have 8 to 16 points.", "The model leaves out anisotropy, which can hold a collinear order against a small gain.", "The Curie–Weiss temperature is much rougher than an ordering temperature, and can have the wrong sign where couplings compete.", "A coupling's neighbours are the number of such pairs that an atom of its first site has, on average.", "With the same couplings, quantum spins S would have mean-field and Curie–Weiss temperatures (S + 1)/S times as large as these classical ones.", "With a U the couplings and magnons may still be too strong. Classical spins order too low, which can hide that in the temperature.", "The remaining notes are on the crystal's structure and ground state.", "In our tests on five chlorides and bromides, the gap in r²SCAN with a U was up to 1.5 eV too narrow.", "r²SCAN+U+rVV10 can choose the wrong magnetic order, or give one to a crystal that really has none.", "With a U, an order of the d orbitals can distort a crystal far more than it really does."], "caution": "Some of these results are doubtful; see the notes after them.", "structure": {"cell": {"a": 12.326, "b": 7.123, "c": 6.357, "beta": 90.14}, "sites": [["Cs", "4i", 0.3334, 0, 0.2391], ["Ag", "2a", 0, 0, 0], ["V", "2c", 0, 0, 0.5], ["Cl", "4i", 0.161, 0, 0.7175], ["Cl", "8j", 0.0811, 0.2426, 0.2871]], "relaxed_in": "r²SCAN+U+rVV10 (U = 1 eV on V)", "starting_structure": "a calculated one, made by putting other elements into a structure from the Materials Project or the Crystallography Open Database and relaxing it with the learned potential PET-OMat"}, "values": {"neel_temperature_K": null, "mean_field_temperature_K": null, "curie_weiss_temperature_K": -1.5, "model_keeps_the_order": false, "magnon_bandwidth_meV": null, "mean_spins_with_what_they_induce_μB": {"V": 2.0}, "chief_couplings": [{"pair": "V–V", "distance_Å": 6.36, "neighbours": 2, "spins": "opposed", "J_meV": -0.23}, {"pair": "V–V", "distance_Å": 7.12, "neighbours": 2, "spins": "parallel", "J_meV": -0.05}, {"pair": "V–V", "distance_Å": 7.12, "neighbours": 4, "spins": "parallel", "J_meV": 0.05}]}, "ground_state": {"method": "r²SCAN+U+rVV10", "program": "dft", "energy_above_hull_meV_per_atom": 0, "magnetic_order": "antiferromagnetic", "kind_of_order_is_decided_in_this_method": false}, "notes_on_the_results": {"notes": ["They are fitted to E = −Σ J e·e over pairs of unit vectors, so a positive J favours parallel spins. There are 3 couplings, out to 7.1 Å, which take in those of longer bonds. The fit misses the energies by 0.01 meV per spin, where those energies span 0.65 meV per spin.", "All of one atom's couplings add up to: V +0.53 meV. In such a sum each counts as positive where it favours this order. In the model, parallel spins lie 0.46 meV per spin above this order, with the structure held.", "Cooled in UppASD, the model ends in a spiral or canted state, 0.04 meV per spin below this order. That gain is 11.9% of the cooled state's energy. In that state the V–V pairs at 7.12 Å that are parallel in this order have a mean cosine of +0.06.", "In a classical Monte Carlo (UppASD) the cooled state orders at 1.1 K, against 2.3 K in mean field. Since that state isn't the collinear order that was calculated, neither of its temperatures is given as a value.", "The remaining notes are on the crystal's structure and ground state.", "The crystal's structure is within 0.1 Å of space group P-3m1.", "The crystal's relaxation began in space group P-3m1 with 10 atoms in the primitive cell, and didn't keep that symmetry.", "The magnetic order is undecided, since the lowest states are too close to rank with confidence.", "The gap depends on the order: in r²SCAN+U+rVV10 and on the same k-points, another state, with a net moment of 2.0 μB per formula unit, has a gap that is 0.11 eV narrower."]}, "run_times": {"this_property": ["r²SCAN+U+rVV10 single point, 10 runs (spin-polarised): from 8 s (20 atoms, 16 k-points) to 35 s (40 atoms, 8 k-points) on 16 vCPUs, summing to 3.7 min.", "UppASD, classical Heisenberg Monte Carlo temperature scan with the model's ground state (2 spins and 8 couplings per cell, supercells of some thousands of spins): 19 s on 16 vCPUs (AMD EPYC).", "Together these used 64 vCPU-minutes."]}}